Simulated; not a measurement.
{"formula": "Rb2MnNp2S6", "space_group": "C2/m", "property": "effective masses", "method": {"name": "r²SCAN+rVV10 without spin–orbit coupling or phonons, as the bare bands' conductivity masses, averaged over each edge's carriers at 300 K", "program": "The DFT code and BoltzTraP2 26.3.1"}, "notes": ["A carrier's mass is the harmonic mean over directions.", "The distance to the next band is the least at one k-point, among the states within 0.1 eV of the edge.", "The masses are averaged over magnetic domains.", "The moments are held in their order, which a real crystal may have lost at 300 K. Another order, even of nearly the same energy, can halve or double a heavy mass.", "Values are capped at 50 mₑ. A heavier mass is only rough, and the interpolation's noise can make it far too light.", "In reality an actinide's 5f bands are much changed by spin–orbit coupling and by correlation, which are left out, so the figures for any edge that is made of them are only a rough guide.", "The remaining notes are on the crystal's structure and ground state.", "A partly filled 5f shell has several states in r²SCAN, and a calculation can end in one that is up to 0.1 eV per atom above the lowest, with another gap and another ranking of the magnetic orders.", "The ground state's moments on neptunium are the spins alone, without the orbital moments that spin–orbit coupling brings. The real moments on neptunium, and their order, may be quite different, or they may vanish.", "r²SCAN puts the filled 5f levels of neptunium too high and the empty ones too low, so the real gap may be much wider than r²SCAN's.", "With spin–orbit coupling a gap in r²SCAN+rVV10 is usually too narrow, so it needn't be nearer the real one than the gap without.", "r²SCAN+rVV10 can choose the wrong magnetic order, or give one to a crystal that really has none."], "caution": "Some of these results are doubtful; see the notes after them.", "structure": {"cell": {"a": 6.809, "b": 11.775, "c": 8.071, "beta": 105.98}, "sites": [["Rb", "4g", 0, 0.1642, 0], ["Mn", "2c", 0, 0, 0.5], ["Np", "4h", 0, 0.3337, 0.5], ["S", "4i", 0.2644, 0, 0.316], ["S", "8j", 0.2265, 0.1656, 0.6867]], "relaxed_in": "r²SCAN+rVV10", "starting_structure": "a calculated one from the Alexandria database"}, "values": {"electron_mass_mₑ": 28, "electron_masses_by_direction_mₑ": {"along a": 18, "along b": 21, "normal to the ab plane": "over 50"}, "electron_density_of_states_mass_mₑ": 20, "effective_density_of_conduction_states_at_300_K_per_cm3": 2.2e+21, "distance_to_the_next_conduction_band_of_its_spin_eV": 0.01, "hole_mass_mₑ": 29, "hole_masses_by_direction_mₑ": {"along b": 19, "along a": 30, "normal to the ab plane": "over 50"}, "hole_density_of_states_mass_mₑ": 11, "effective_density_of_valence_states_at_300_K_per_cm3": 9.4e+20, "distance_to_the_next_valence_band_of_its_spin_eV": 0.11}, "ground_state": {"method": "r²SCAN+rVV10", "program": "dft", "energy_above_hull_meV_per_atom": 34, "magnetic_order": "antiferromagnetic"}, "notes_on_the_results": {"notes": ["Electrons: 17.5 mₑ along a, 20.8 along b and 740 normal to the ab plane, with a harmonic mean of 28.2. Their density-of-states mass, with all bands and valleys, is 19.6 mₑ. At the edge's own wavevector, the next band of its spin lies 0.02 eV higher. Among the states within 0.1 eV of the edge, that vertical distance falls to about 0.01 eV.", "Holes: 18.6 mₑ along b, 30.5 along a and 62 normal to the ab plane, with a harmonic mean of 29.2. Their density-of-states mass, with all bands and valleys, is 11.2 mₑ. At the edge's own wavevector, the next band of its spin lies 0.17 eV lower. Among the states within 0.1 eV of the edge, that vertical distance falls to about 0.11 eV.", "HSE06 puts a band edge in another valley, so the masses may differ from these.", "The gap of these bands, 1.00 eV, is well under HSE06's, 2.17, so their edges may be other states than the real ones, or have other shapes.", "The magnetic cell is twice as large as the crystal's primitive cell. That folds the bands, so the next band can be the same one, brought from another wavevector."], "on_the_method": {"known_error": "We have no test on magnets or on bands as narrow as its electrons' and holes', whose masses depend strongly on the functional, and whose real carriers often hop as small polarons."}}, "run_times": {"this_property": ["r²SCAN+rVV10 single point with band energies, 5 runs (22 atoms, 72 k-points, spin-polarised): from 20 min (bands at 1 k-point) to 31 min (bands at 320 k-points) on 16 vCPUs (Intel Xeon), summing to 1.9 h.", "BoltzTraP2, band interpolation and Boltzmann transport (22 atoms, 22 bands, 242 irreducible k-points): 4 s on 4 vCPUs (AMD EPYC).", "Together these used 31 vCPU-hours."]}}